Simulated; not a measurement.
{"series": "Core levels after a step on several surfaces: SiH₂I₂ binds at X–H and loses I as HI", "what_changes": "the surface", "about": "These values are gathered from the members' own records, and the series may have further members that aren't given here. A pair of members is compared in the methods that have both. The methods disagree on it if two put it in opposite orders, each by more than any stated margin, and it's otherwise too close to tell if one is within that margin. Signs are counted likewise. A percentage is null where the mean size is within the margin. Agreement between methods doesn't show that they're right.", "quantities": [{"quantity": "Si 2p3/2 binding energy from the clean face's vacuum level, in eV", "methods_and_checks": ["Plane-wave PAW DFT in VASP 6.6.1, as the difference of total energies with and without a core hole, corrected on a surface for the hole's periodic images. Each functional takes the same structure, which r²SCAN+rVV10 in our DFT code relaxed, mostly from a learned potential's proposal. Each element's binding energies are tied to one measured line, so the functionals' agreement on their size shows little, and it's their changes between members that test them. The runs have a frozen core, and on our test molecules r²SCAN's 2p shifts of Al, Si, P and S were on average 6 to 7% larger than all-electron PySCF's, by up to 0.6 eV, and some metals' were off by as large a share or more. A small shift whose initial- and final-state parts nearly cancel can be off by a larger one. A member with unlike atoms of an element gives the sort that its note names. Unless the quantity names an element, that atom can be of another element from one member to the next, as the one that binds comes first. Outside metals each face has its own zero, its vacuum level, so a change of binding energy between faces includes that of their potentials, and spectra wouldn't show it as it stands. Members can differ in their site and coverage, and their own records have the known errors."], "members": [{"member": "Si(100)-(2×1), with one H on each dimer atom", "note": "2p3/2 of Si in H2ISi, bonded to 2 H and I, and to Si of the surface; its sort is unchecked against measurements", "r²SCAN": 105.37, "HSE06": 105.42, "PBEsol": 105.34}, {"member": "amorphous SiO₂ with 4.1 OH per nm²", "note": "2p3/2 of Si in H2ISi, bonded to 2 H and I, and to O of the surface; its sort is unchecked against measurements", "r²SCAN": 107.98, "HSE06": 108.02, "PBEsol": 107.84}, {"member": "hydroxylated α-Al₂O₃(0001), with 15.3 bridging OH per nm²", "note": "2p3/2 of Si in H2ISi, bonded to 2 H and I, and to O of the surface; its sort is unchecked against measurements", "r²SCAN": 105.88, "HSE06": 105.93, "PBEsol": 105.77}, {"member": "α-cristobalite SiO₂(101) with 4.9 single silanols per nm²", "note": "2p3/2 of Si in H2ISi, bonded to 2 H and I, and to O of the surface; its sort is unchecked against measurements", "r²SCAN": 107.84, "HSE06": 107.89, "PBEsol": 107.72}, {"member": "β-Si₃N₄(0001) with 6.0 NH₂ and 6.0 NH per nm²", "note": "2p3/2 of Si in H2ISi, bonded to 2 H and I, and to N of the surface; its sort is unchecked against measurements", "r²SCAN": 105.66, "HSE06": 105.72, "PBEsol": 105.56}], "agreement": {"margin": 0.1, "all methods": {"on_each_member's_sign": {"agree": 5, "disagree": 0}, "on_each_pair's_order": {"agree": 10, "disagree": 0}}, "HSE06 against r²SCAN": {"on_each_member's_sign": {"agree": 5, "disagree": 0}, "on_each_pair's_order": {"agree": 10, "disagree": 0}, "mean_difference": 0.05, "mean_absolute_difference_as_percent_of_the_mean_size": 0.0, "mean_absolute_difference_in_changes_between_members_as_percent_of_their_mean_size": 0.5}, "PBEsol against r²SCAN": {"on_each_member's_sign": {"agree": 5, "disagree": 0}, "on_each_pair's_order": {"agree": 10, "disagree": 0}, "mean_difference": -0.1, "mean_absolute_difference_as_percent_of_the_mean_size": 0.1, "mean_absolute_difference_in_changes_between_members_as_percent_of_their_mean_size": 3.2}}}, {"quantity": "I 3d5/2 binding energy from the clean face's vacuum level, in eV", "methods_and_checks": ["Plane-wave PAW DFT in VASP 6.6.1, as the difference of total energies with and without a core hole, corrected on a surface for the hole's periodic images. Each functional takes the same structure, which r²SCAN+rVV10 in our DFT code relaxed, mostly from a learned potential's proposal. Each element's binding energies are tied to one measured line, so the functionals' agreement on their size shows little, and it's their changes between members that test them. The runs have a frozen core, and on our test molecules r²SCAN's 2p shifts of Al, Si, P and S were on average 6 to 7% larger than all-electron PySCF's, by up to 0.6 eV, and some metals' were off by as large a share or more. A small shift whose initial- and final-state parts nearly cancel can be off by a larger one. A member with unlike atoms of an element gives the sort that its note names. Unless the quantity names an element, that atom can be of another element from one member to the next, as the one that binds comes first. Outside metals each face has its own zero, its vacuum level, so a change of binding energy between faces includes that of their potentials, and spectra wouldn't show it as it stands. Members can differ in their site and coverage, and their own records have the known errors."], "members": [{"member": "Si(100)-(2×1), with one H on each dimer atom", "note": "3d5/2 of I in H2ISi, bonded to Si; its sort is unchecked against measurements", "r²SCAN": 624.78, "HSE06": 624.78, "PBEsol": 624.78}, {"member": "amorphous SiO₂ with 4.1 OH per nm²", "note": "3d5/2 of I in H2ISi, bonded to Si; its sort is unchecked against measurements", "r²SCAN": 626.34, "HSE06": 626.35, "PBEsol": 626.32}, {"member": "hydroxylated α-Al₂O₃(0001), with 15.3 bridging OH per nm²", "note": "3d5/2 of I in H2ISi, bonded to Si; its sort is unchecked against measurements", "r²SCAN": 624.29, "HSE06": 624.28, "PBEsol": 624.32}, {"member": "α-cristobalite SiO₂(101) with 4.9 single silanols per nm²", "note": "3d5/2 of I in H2ISi, bonded to Si; its sort is unchecked against measurements", "r²SCAN": 626.24, "HSE06": 626.26, "PBEsol": 626.24}, {"member": "β-Si₃N₄(0001) with 6.0 NH₂ and 6.0 NH per nm²", "note": "3d5/2 of I in H2ISi, bonded to Si; its sort is unchecked against measurements", "r²SCAN": 624.49, "HSE06": 624.49, "PBEsol": 624.47}], "agreement": {"margin": 0.1, "all methods": {"on_each_member's_sign": {"agree": 5, "disagree": 0}, "on_each_pair's_order": {"agree": 9, "disagree": 0, "too_close_to_tell": 1}}, "HSE06 against r²SCAN": {"on_each_member's_sign": {"agree": 5, "disagree": 0}, "on_each_pair's_order": {"agree": 9, "disagree": 0, "too_close_to_tell": 1}, "mean_difference": 0.004, "mean_absolute_difference_as_percent_of_the_mean_size": 0.0, "mean_absolute_difference_in_changes_between_members_as_percent_of_their_mean_size": 1.2}, "PBEsol against r²SCAN": {"on_each_member's_sign": {"agree": 5, "disagree": 0}, "on_each_pair's_order": {"agree": 9, "disagree": 0, "too_close_to_tell": 1}, "mean_difference": -0.002, "mean_absolute_difference_as_percent_of_the_mean_size": 0.0, "mean_absolute_difference_in_changes_between_members_as_percent_of_their_mean_size": 2.1}}}, {"quantity": "shift from the substrate's own line, of a surface atom that the species has changed, in eV", "methods_and_checks": ["Plane-wave PAW DFT in VASP 6.6.1, as the difference of total energies with and without a core hole, corrected on a surface for the hole's periodic images. Each functional takes the same structure, which r²SCAN+rVV10 in our DFT code relaxed, mostly from a learned potential's proposal. Each element's binding energies are tied to one measured line, so the functionals' agreement on their size shows little, and it's their changes between members that test them. The runs have a frozen core, and on our test molecules r²SCAN's 2p shifts of Al, Si, P and S were on average 6 to 7% larger than all-electron PySCF's, by up to 0.6 eV, and some metals' were off by as large a share or more. A small shift whose initial- and final-state parts nearly cancel can be off by a larger one. A member with unlike atoms of an element gives the sort that its note names. Unless the quantity names an element, that atom can be of another element from one member to the next, as the one that binds comes first. Outside metals each face has its own zero, its vacuum level, so a change of binding energy between faces includes that of their potentials, and spectra wouldn't show it as it stands. Members can differ in their site and coverage, and their own records have the known errors."], "members": [{"member": "Si(100)-(2×1), with one H on each dimer atom", "note": "2p3/2 of surface Si bonded to 3 Si, and to Si of the species; its sort is unchecked against measurements", "r²SCAN": 0.16, "HSE06": 0.17, "PBEsol": 0.15}, {"member": "amorphous SiO₂ with 4.1 OH per nm²", "note": "1s of surface O bonded to Si, and to Si of the species; its sort is unchecked against measurements", "r²SCAN": 0.08, "HSE06": 0.07, "PBEsol": 0.11}, {"member": "hydroxylated α-Al₂O₃(0001), with 15.3 bridging OH per nm²", "note": "1s of surface O bonded to 2 Al, and to Si of the species; its sort is unchecked against measurements", "r²SCAN": 1.1, "HSE06": 1.09, "PBEsol": 1.05}, {"member": "α-cristobalite SiO₂(101) with 4.9 single silanols per nm²", "note": "1s of surface O bonded to Si, and to Si of the species; its sort is unchecked against measurements", "r²SCAN": 0.08, "HSE06": 0.05, "PBEsol": 0.1}, {"member": "β-Si₃N₄(0001) with 6.0 NH₂ and 6.0 NH per nm²", "note": "1s of surface N bonded to H and Si, and to Si of the species; its sort is unchecked against measurements", "r²SCAN": 1.13, "HSE06": 1.14, "PBEsol": 1.07}], "agreement": {"margin": 0.1, "all methods": {"on_each_member's_sign": {"agree": 3, "disagree": 0, "too_close_to_tell": 2}, "on_each_pair's_order": {"agree": 6, "disagree": 0, "too_close_to_tell": 4}}, "HSE06 against r²SCAN": {"on_each_member's_sign": {"agree": 3, "disagree": 0, "too_close_to_tell": 2}, "on_each_pair's_order": {"agree": 6, "disagree": 0, "too_close_to_tell": 4}, "mean_difference": -0.006, "mean_absolute_difference_as_percent_of_the_mean_size": 2.7, "mean_absolute_difference_in_changes_between_members_as_percent_of_their_mean_size": 3.2}, "PBEsol against r²SCAN": {"on_each_member's_sign": {"agree": 3, "disagree": 0, "too_close_to_tell": 2}, "on_each_pair's_order": {"agree": 6, "disagree": 0, "too_close_to_tell": 4}, "mean_difference": -0.014, "mean_absolute_difference_as_percent_of_the_mean_size": 6.7, "mean_absolute_difference_in_changes_between_members_as_percent_of_their_mean_size": 8.0}}}]}